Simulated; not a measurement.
{"formula": "Co2NiSi2", "space_group": "Pmma", "property": "relaxed structure and formation energy", "method": {"name": "r²SCAN", "program": "dft", "known_error": "On magnetic metals in our tests, it missed measured formation enthalpies by 0.08 eV per atom and volumes by 2% on average. Its competing phases and elements may have used any of our builds. Put on one zero, their energies agreed within 0.13 meV per atom in nine of ten, but about one magnetic run in fifty ended in another state."}, "notes": ["A learned potential took the relaxation's first steps, and DFT finished it. No distortion of lower symmetry was looked for, except any that an order of spins or orbitals brings, so the crystal may be unstable against one.", "The hull is built from a list of measured and predicted phases of these elements, in the same method. Most of those were relaxed by a learned potential and then loosely by DFT, which in a few left the potential's cell as it was.", "In our tests the cohesive energies of 22 transition metals missed by 0.4 eV per atom on average, and a compound carries its elements' errors in proportion.", "The states at the Fermi level are averaged over about 0.1 eV.", "A label such as Co1 counts that element's sites, in the structure's order.", "The formation energy is relative to ferromagnetic fcc Co (lower in r²SCAN than its usual form), ferromagnetic fcc Ni and diamond Si.", "Our list of phases has no other structure of this formula, so none was compared.", "r²SCAN puts the magnetic metals Cr, Fe and Co too low in energy beside many of their compounds, so one that has been made can seem unstable, most of all where that element is among its competing phases. In our tests, the formation energies of CoSb, Co₂P, Zr₂Co, HfCo₂, FeGe, FeSi and Cr₃Si lay about 0.1 to 0.2 eV per atom above measured ones, but those of Pt's alloys with Cr or Fe (CrPt₃, FePt, FePt₃ and Fe₃Pt) lay about as far below."], "caution": "Some of these results are doubtful; see the notes after them.", "structure": {"cell": {"a": 4.808, "b": 3.676, "c": 6.396}, "sites": [["Co", "2a", 0, 0, 0], ["Co", "2e", 0.25, 0, 0.3353], ["Ni", "2d", 0, 0.5, 0.5], ["Si", "2e", 0.25, 0, 0.6899], ["Si", "2f", 0.25, 0.5, 0.1282]], "relaxed_in": "r²SCAN", "before_relaxation": {"source": "a calculated one from the Open Quantum Materials Database", "space_group": "Pmma", "cell": {"a": 4.847, "b": 3.703, "c": 6.426}, "sites": [["Co", "2a", 0, 0, 0], ["Co", "2e", 0.25, 0, 0.3338], ["Ni", "2d", 0, 0.5, 0.5], ["Si", "2e", 0.25, 0, 0.6893], ["Si", "2f", 0.25, 0.5, 0.1285]]}}, "values": {"formation_energy_eV_per_atom": -0.357, "energy_above_hull_meV_per_atom": 89, "cohesive_energy_eV_per_atom": 5.05, "band_gap_eV": 0.0, "states_at_fermi_level_per_eV_per_atom": 0.43, "unenhanced_sommerfeld_coefficient_mJ_per_K2_per_mol_of_atoms": 1.0, "density_g_per_cm3": 6.84, "volume_Å3_per_atom": 11.3, "magnetic_order": "ferromagnetic", "kind_of_order_is_decided_in_this_method": true, "net_moment_μB_per_formula_unit": 0.5, "dimensions_of_bonding": 3, "is_polar": false, "nearest_neighbours_Å": {"Co–Si": 2.27, "Ni–Ni": 2.4}, "neighbours": {"Co1": "6 Si (2 at 2.32 and 4 at 2.34 Å) and 4 Co (2 at 2.40 and 2 at 2.46 Å)", "Co2": "5 Si (3 at 2.27 and 2 at 2.41 Å), 4 Ni at 2.44 Å and 2 Co at 2.46 Å", "Ni": "2 Ni at 2.40 Å, 4 Co at 2.44 Å and 6 Si (4 at 2.51 and 2 at 2.66 Å)", "Si1": "5 Co (1 at 2.27, 2 at 2.32 and 2 at 2.41 Å) and 4 Ni at 2.51 Å", "Si2": "6 Co (2 at 2.27 and 4 at 2.34 Å) and 2 Ni at 2.66 Å"}, "shortest_distances_of_other_pairs_Å": {"Si–Si": 2.91}, "lowest_mixture_of_other_formulas": [{"formula": "CoSi", "space_group": "P2_13", "share_of_atoms": 0.5, "formation_energy_eV_per_atom": -0.479, "structure_is_from": "the Materials Project"}, {"formula": "Ni2Si", "space_group": "Pnma", "share_of_atoms": 0.3, "formation_energy_eV_per_atom": -0.529, "structure_is_from": "the Materials Project"}, {"formula": "Co3Si", "space_group": "Fm-3m", "share_of_atoms": 0.2, "formation_energy_eV_per_atom": -0.24, "structure_is_by_analogy": true}], "energy_above_that_mixture_meV_per_atom": 89}, "notes_on_the_results": {"notes": ["DFT often gives a metal weak moments that the real one lacks, so this one's may not be real."]}, "run_times": {"relaxation_and_ground_state": ["The learned potential PET-OMat, first guess at the structure, which DFT may not use (10 atoms): 13 s on 4 vCPUs (AMD EPYC).", "r²SCAN single point, 10 runs (10 atoms): from 12 s (280 k-points, light settings) to 34 s (280 k-points, spin-polarised, light settings) on 4 vCPUs (AMD EPYC), summing to 3.4 min.", "r²SCAN single point, 6 runs (spin-polarised): from 12 s (20 atoms, 144 k-points, light settings) to 47 s (20 atoms, 384 k-points) on 16 vCPUs (AMD EPYC), summing to 2.4 min.", "r²SCAN relaxation, 7 runs: from 10 s (10 atoms, 336 k-points, 5 steps) to 1.8 min (20 atoms, 384 k-points, spin-polarised, 4 steps) on 16 vCPUs (AMD EPYC), summing to 6.2 min.", "r²SCAN single point, 6 runs (20 atoms, spin-polarised, light settings): from 29 s (144 k-points) to 4.2 min (189 k-points) on 16 vCPUs (AMD EPYC), summing to 8.8 min.", "r²SCAN relaxation, 3 runs (20 atoms, spin-polarised): from 2.6 min (168 k-points, 5 steps) to 9.1 min (384 k-points, 7 steps) on 16 vCPUs (AMD EPYC), summing to 15 min.", "r²SCAN single point with band energies (10 atoms, 768 k-points, bands at 338 k-points, spin-polarised): 19 s on 16 vCPUs (AMD EPYC).", "Together these used 9.0 vCPU-hours."]}}